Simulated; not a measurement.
{"formula": "Rb2Pt3NpS6", "space_group": "Fmmm", "property": "band gap", "method": {"name": "HSE06, without phonons or spin–orbit coupling", "program": "dft", "known_error": "We have no test on such magnets, and in our tests on four magnetic dioxides of actinides HSE06 missed the measured gap by 0.3 eV on average."}, "notes": ["HSE06's band edges were sought on its k-mesh, at points where the ground state's bands lie at or near their edges, and where its own levels pointed to a narrower gap. So a place that symmetry doesn't fix is usually taken from those bands, and is only rough.", "Spin–orbit coupling, which is left out, splits a partly filled f shell, and may change this gap markedly.", "Coordinates of k are in the reciprocal axes of the conventional cell.", "The remaining notes are on the crystal's structure and ground state.", "A partly filled 5f shell has several states in r²SCAN, and a calculation can end in one that is up to 0.1 eV per atom above the lowest, with another gap and another ranking of the magnetic orders.", "The ground state's moments on neptunium are the spins alone, without the orbital moments that spin–orbit coupling brings. The real moments on neptunium, and their order, may be quite different, or they may vanish.", "r²SCAN puts the filled 5f levels of neptunium too high and the empty ones too low, so the real gap may be much wider than r²SCAN's.", "r²SCAN+rVV10 can choose the wrong magnetic order, or give one to a crystal that really has none."], "structure": {"cell": {"a": 9.74, "b": 14.305, "c": 16.805}, "sites": [["Rb", "8f", 0.25, 0.25, 0.25], ["Rb", "8h", 0, 0.1923, 0], ["Pt", "8g", 0.3271, 0, 0], ["Pt", "16n", 0.1634, 0, 0.1612], ["Np", "8i", 0, 0, 0.336], ["S", "16m", 0, 0.1104, 0.2021], ["S", "32p", 0.1952, 0.1135, 0.3998]], "relaxed_in": "r²SCAN+rVV10", "starting_structure": "a guess, made by putting other elements into another crystal's structure, and relaxing or resizing it with learned potentials"}, "values": {"band_gap_eV": 2.06, "gap_type": "indirect, but nearly direct", "valence_top_at": "near k = (0.71, 0, 0)", "conduction_bottom_at": "near k = (0.4, 0.08, 0.93)", "least_direct_gap_eV": 2.09, "least_direct_gap_at": "near k = (0.36, 0.19, 1)", "band_gap_with_spin_orbit_eV": null}, "ground_state": {"method": "r²SCAN+rVV10", "program": "dft", "energy_above_hull_meV_per_atom": 0, "band_gap_eV": 1.09, "band_gap_with_spin_orbit_eV": 0.96, "magnetic_order": "antiferromagnetic"}, "notes_on_the_results": {"notes": ["HSE06 with spin–orbit coupling isn't set up here for magnets. The change that the coupling makes in r²SCAN+rVV10 would leave a gap of 1.93 eV, but what it does to this partly filled shell there needn't hold in HSE06."]}, "run_times": {"this_property": ["HSE06 single point with band energies, 2 runs (24 atoms, 3×3×3 k-mesh, bands at 8 k-points, spin-polarised): 7.3 to 8.6 min each on 32 vCPUs.", "PBEsol+U single point, 2 runs (24 atoms, 4 k-points, spin-polarised): 40 to 45 s each on 4 vCPUs (Intel Xeon).", "PBEsol+U search for the lowest filling of the orbitals (24 atoms, 4 k-points, spin-polarised, light settings): 3.1 min on 4 vCPUs (Intel Xeon).", "Together these used 8.8 vCPU-hours."]}}